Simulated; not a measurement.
{"molecule": "PbH3", "what": "The cross section and rate for the ionisation of lead trihydride by electrons, with its polarisability, in the gas", "formula": "H3Pb", "about": "Each species is calculated as one molecule in vacuum, in its lowest form found. Molecules are chosen to fill series, and some have never been made.", "series": ["The ions of MH3, in the gas", "The ions of PbX3, in the gas", "The ions of PbHₙ, in the gas"], "method": {"structure": "The lowest form found of the neutral, a doublet, from starts that the learned potential OrbMol-v2 proposed. It was relaxed in ωB97X-D3(BJ), in PySCF.", "cross_section": "The binary-encounter-Bethe (BEB) model of Kim and Rudd (Phys. Rev. A 50, 3954), a formula with no fitted constant, on the binding and kinetic energies of Hartree–Fock orbitals from PySCF 2.15.1. Those are in def2-TZVP. The level with the largest share (93%) of the orbital that ωB97X-D3(BJ)'s ion lacks is moved to ωB97M-V's vertical ionisation energy, as is any that lies above that, and the others keep Hartree–Fock's energies, which are often too deep. The rates depend strongly on those levels, so they're rougher than the peak. It's the total over all the ions that a collision gives, but leaves out excitation followed by autoionisation. Orbitals of like energies are listed together. Atoms beyond Ne have that basis uncontracted, and SBKJC core potentials, after Huo and Kim (Chem. Phys. Lett. 319, 576). Ionisation from those cores is left out. Pb's 5d shell would add 13% to PbF2's peak.", "on_G₀W₀'s_levels": "The same sum, on ωB97X-D3(BJ)'s orbitals in that basis, with their binding energies from PySCF's G₀W₀ (density-fitted, by analytic continuation), and with no level moved. Each estimates a band of the photoelectron spectrum, without spin–orbit coupling, though beyond about 20 eV a real band often breaks up into satellites. Levels that DFT puts deeper than 40 eV only keep DFT's energies, and are marked so. A level's make-up is Löwdin's, in the free atoms' orbitals. Each spin has levels of its own, which only roughly stand for the ion's multiplets.", "dipole_and_polarisability": "ωB97M-V without its VV10 term, in PySCF, with all electrons in x2c-TZVPPall and diffuse functions. The polarisability is the electronic part alone, from the dipole in small static fields."}, "checks_against_measurements": ["On 13 measured peak cross sections of main-group molecules (etchants, CO2 and halides of Si, Ga, Ge and Sn), BEB on Hartree–Fock's levels is off by a mean of 1.54 Å² (20.6%), and it misses the limits that were set beforehand (20% in values, 50% in their differences, and 85% of those with the right sign). Its mean signed error is -9.8%, and its largest is 3.71 Å². Its differences between related molecules are 38% off, and 10 of the 11 that are clearly not zero have the right sign. On those 13, BEB on G₀W₀'s levels is off by 22.7%, and misses the limits too. On 7 more (alcohols, oxides of nitrogen and C2H2), which are too few to judge, the two are off by 12.5% and 20.6%, or 16.1% and 19.5% with a rough value for SiMe4.", "The rates, and the cross sections away from the peak, aren't checked.", "On 240 measured photoelectron bands up to 20 eV, of 50 small closed-shell molecules with no metal (matched in order), G₀W₀ is off by a mean of 0.24 eV (1.6%) and at most 1.0 eV, which passes the limit of 3% that was set beforehand. On 58 measured first bands of closed shells, many with heavy atoms, G₀W₀ is off by a mean of 0.15 eV (1.3%) and at most 0.5 eV, which passes the limit of 3% that was set beforehand. Radicals' aren't checked.", "On 16 measured polarisabilities (of hydrides, halides, three metallocenes and OsO4), ωB97M-V is off by a mean of 0.31 Å³ (3.6%), which passes the limit of 6% that was set beforehand, as do its trends. It had no case like this one, so this counts as unchecked."], "vertical_ionisation_energy_eV": {"ωB97M-V": 8.29, "PBE0-D3(BJ)": 8.34, "r²SCAN-D4": 8.44, "B2GP-PLYP-D3(BJ)": 8.32, "CCSD(T)": 8.28}, "Hartree–Fock_orbitals_[binding_eV,kinetic_eV,electrons]": [[8.6, 9.8, 1, "moved to the ionisation energy"], [11.4, 11.4, 2], [12.1, 11.8, 2], [18.1, 8.0, 1], [19.4, 7.8, 1]], "BEB_cross_section_Å²": {"10 eV": 0.322, "12 eV": 0.757, "15 eV": 1.97, "20 eV": 3.49, "30 eV": 5.21, "50 eV": 5.94, "70 eV": 5.72, "100 eV": 5.14, "200 eV": 3.63, "500 eV": 1.95, "1000 eV": 1.14}, "its_peak": {"eV": 50, "Å²": 5.94}, "BEB_rate_coefficient_for_Maxwellian_electrons_m³_per_s": {"kT = 2 eV": {"value": 4.3e-16, "with_the_methods'_highest_and_lowest_ionisation_energies": [4e-16, 4.3e-16]}, "kT = 3 eV": {"value": 2.7e-15, "with_the_methods'_highest_and_lowest_ionisation_energies": [2.5e-15, 2.7e-15]}, "kT = 5 eV": {"value": 1.4e-14, "with_the_methods'_highest_and_lowest_ionisation_energies": [1.3e-14, 1.4e-14]}, "kT = 10 eV": {"value": 5.6e-14, "with_the_methods'_highest_and_lowest_ionisation_energies": [5.5e-14, 5.6e-14]}}, "on_G₀W₀'s_levels": {"G₀W₀_levels_[binding_eV,kinetic_eV,electrons,make-up]": [[8.4, 10.1, 1, "67% Pb 6p"], [11.2, 11.7, 2, "61% H 1s, 36% Pb 6p"], [11.7, 12.0, 2, "63% H 1s, 34% Pb 6p"], [17.2, 8.0, 1, "62% Pb 6s, 37% H 1s"], [17.9, 7.9, 1, "65% Pb 6s, 34% H 1s"]], "BEB_cross_section_Å²": {"10 eV": 0.282, "12 eV": 0.777, "15 eV": 2.04, "20 eV": 3.66, "30 eV": 5.43, "50 eV": 6.16, "70 eV": 5.93, "100 eV": 5.31, "200 eV": 3.74, "500 eV": 2.01, "1000 eV": 1.17}, "its_peak": {"eV": 50, "Å²": 6.16}, "BEB_rate_coefficient_for_Maxwellian_electrons_m³_per_s": {"kT = 2 eV": 4.2e-16, "kT = 3 eV": 2.7e-15, "kT = 5 eV": 1.4e-14, "kT = 10 eV": 5.8e-14}, "agreement": "Its first level, at 8.43 eV, is 1% above ωB97M-V's vertical ionisation energy without its spin–orbit shift. Its peak is 4% above that on Hartree–Fock's levels, and its rate at kT = 3 eV is 1% above theirs."}, "in_ωB97M-V": {"dipole_moment_D": 0.51, "mean_polarisability_Å³": 7.62}, "atoms_in_ωB97X-D3(BJ)_Å": "Pb 0.000 0.000 0.000; H 1.720 0.349 -0.215; H -0.675 -0.523 -1.548; H -0.820 1.480 0.511", "run_times": ["ωB97X-D3(BJ) relaxations of a neutral species, with its vibrations, and its single points in four functionals and with spin–orbit coupling, and its ions at that structure, its Hartree–Fock orbitals and its dipole in small fields, in PySCF (4 atoms): 102 s on 4 vCPUs (AMD EPYC).", "ωB97X-D3(BJ) single points of a neutral and its cation, with the neutral's Hartree–Fock orbitals and G0W0 levels, in PySCF (4 atoms): 12 s on 4 vCPUs (AMD EPYC)."]}